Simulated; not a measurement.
{"formula": "Al3CrO6", "space_group": "R3", "property": "refractive index and optical absorption", "method": {"name": "r²SCAN+U by independent particles, moved to HSE06's gap, without excitons, local fields, phonons or spin–orbit coupling", "program": "dft", "known_error": "We have no test on magnets, and in our tests on 54 other crystals with direct gaps over 1.2 eV, it missed the refractive index measured below the gap by 3% on average."}, "notes": ["In a magnet one shift for all transitions is crude, and those within an ion's own shell, which colour many such crystals, are missing.", "The onsets share the error of HSE06's gap. In our tests on 44 magnetic insulators of 3d metals, HSE06 missed the measured gap, mostly an edge of absorption, by 0.7 eV on average, and was usually too wide.", "The remaining notes are on the crystal's structure and ground state.", "In our tests on oxides, the gap in r²SCAN with a U missed measured ones by 0.5 eV on average, and was about as often too wide as too narrow.", "r²SCAN+U can choose the wrong magnetic order, or give one to a crystal that really has none."], "caution": "Some of these results are doubtful; see the notes after them.", "values": {"refractive_index_at_long_wavelengths": 1.83, "electronic_permittivity": 3.35, "refractive_index_at_589_nm": 1.85, "refractive_index_at_589_nm_by_polarisation": {"across c": 1.86, "along c": 1.84}, "birefringence_at_long_wavelengths": 0.011, "birefringence_at_589_nm": 0.011, "abbe_number": 56, "onset_of_direct_absorption_at_1_per_μm_eV": 5.7, "onset_above_band_gap_eV": 0.08, "onset_of_direct_absorption_at_10_per_μm_eV": 6.91, "direct_absorption_at_589_nm_per_μm": 0, "efficiency_of_an_ideal_solar_cell_0.5_μm_thick_by_direct_absorption_percent": 0.0}, "structure": {"cell": {"a": 4.823, "c": 13.136}, "sites": [["Al", "3a", 0, 0, 0], ["Al", "3a", 0, 0, 0.2021], ["Al", "3a", 0, 0, 0.4986], ["Cr", "3a", 0, 0, 0.7007], ["O", "9b", 0.0039, 0.6901, 0.5993], ["O", "9b", 0.0147, 0.3066, 0.1021]], "relaxed_in": "r²SCAN+U (U = 1 eV on Cr)", "starting_structure": "a calculated one from the Materials Project"}, "ground_state": {"method": "r²SCAN+U", "program": "dft", "energy_above_hull_meV_per_atom": 16, "magnetic_order": "antiferromagnetic"}, "notes_on_the_results": {"notes": ["Every transition is moved up by 1.57 eV, which makes the least direct gap 5.65 eV, as in HSE06. The band gap in HSE06 is 5.62 eV, and without phonons nothing is absorbed between the two.", "The transition across r²SCAN+U's least direct gap is forbidden or nearly so: its Kane energy 2|p|²/m is under 0.01 eV. The first transition at that point whose mean Kane energy is 1 eV or more lies 1.93 eV higher.", "Some polarisation reaches 1 per μm at 5.67 eV, and at 5.76 eV all of them do, a spread of 0.09 eV. By axis, it is first reached at 5.69 eV across c and 5.73 eV along c.", "Up to 13 eV, the mean ε₂, smoothed by 0.1 eV, has peaks of 0.34 at 5.9 eV, 3.0 at 7.6 eV and 3.8 at 8.6 eV.", "The order of its spins splits polarisations that the given structure makes alike, so the spread of the onsets is unsure, and the birefringence may owe something to that order."]}, "run_times": {"this_property": ["HSE06 single point with band energies (20 atoms, 36 k-points, bands at 9 k-points, spin-polarised): 89 s on 16 vCPUs (Intel Xeon Platinum 8124M).", "r²SCAN+U single point with independent-particle optics (20 atoms, 224 k-points, 115 bands, k·p interpolation between the k-points, spin-polarised): 85 s on 16 vCPUs (AMD EPYC).", "r²SCAN+U single point with independent-particle optics (20 atoms, 224 k-points, 1 k-point for the optics, 40 empty bands, spin-polarised): 44 s on 16 vCPUs (AMD EPYC).", "Together these used 58 vCPU-minutes."]}}